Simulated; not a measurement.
{"formula": "In4Se3", "space_group": "Pnnm", "property": "relaxed structure and ground state", "method": {"name": "r²SCAN0", "program": "dft", "in_general": "The crystal is relaxed with density functional theory in a plane-wave PAW code, using r²SCAN0, a hybrid of r²SCAN with a quarter of exact exchange, with spin. DFT starts from a learned potential's guess (PET-MAD or PET-OMat) where that lies near the starting structure, and from the starting structure too where the guess goes far. A few collinear magnetic orders are tried wherever a moment survives, and the relaxation keeps the starting symmetry unless such an order lowers it. All this is at 0 K, for perfectly ordered crystals, without zero-point energy, spin–orbit coupling, a Hubbard U or long-range dispersion forces. Here r²SCAN relaxes each crystal first and searches its magnetic orders. r²SCAN0 then relaxes it again on a coarser k-mesh, and its energy is corrected to the usual mesh by the change that r²SCAN shows between the two. In HSE06, where we tested it, that leaves an error of about 2 meV per atom in an insulator, and up to 20 in a metal. Where both functionals give a crystal no moments and a gap of over 0.15 eV, and r²SCAN shows that the coarser mesh displaces its structure, that is corrected in the same way.", "caveats": ["r²SCAN0 is meant for wide gaps. In our tests, those that it put under 5 eV were 0.8 eV too wide on average."]}, "structure": {"cell": {"a": 12.444, "b": 15.82, "c": 4.064}, "sites": [["In", "4g", 0.033, 0.1921, 0], ["In", "4g", 0.1108, 0.4266, 0], ["In", "4g", 0.1459, 0.0419, 0], ["In", "4g", 0.1556, 0.7121, 0], ["Se", "4g", 0.3445, 0.4374, 0], ["Se", "4g", 0.3487, 0.103, 0], ["Se", "4g", 0.3532, 0.7725, 0]], "relaxed_in": "r²SCAN0", "starting_structure": "a calculated one from the Materials Project", "before_relaxation": {"space_group": "Pnnm", "cell": {"a": 12.485, "b": 15.579, "c": 4.115}, "sites": [["In", "4g", 0.0263, 0.188, 0], ["In", "4g", 0.1069, 0.4247, 0], ["In", "4g", 0.1439, 0.0361, 0], ["In", "4g", 0.1603, 0.7108, 0], ["Se", "4g", 0.343, 0.4293, 0], ["Se", "4g", 0.3472, 0.0988, 0], ["Se", "4g", 0.3599, 0.7705, 0]]}}, "values": {"volume_Å3_per_atom": 28.57, "density_g_per_cm3": 5.78, "formation_energy_eV_per_atom": -0.633, "band_gap_eV": 1.69, "least_direct_gap_eV": 1.69, "magnetic_order": "none"}, "notes_on_the_results": {"notes": ["Relaxed In₄Se₃: space group Pnnm, 28 atoms in the primitive cell, 28.57 Å³ per atom, 5.78 g/cm³", "Neighbours: In1 has 2 In at 2.76 and 2.79 Å and 2 Se at 2.78 Å [2 more Se at 3.72 Å]. In2 has 5 Se (1 at 2.91, 2 at 3.21 and 2 at 3.49 Å) and 1 In at 3.61 Å [2 more Se at 3.87 Å]. In3 and In4 have 3 Se at 2.62 to 2.70 Å and 1 In at 2.76 to 2.79 Å [InSe₃, with angles of 99, 101, 102 and 105°]. Se1 has 3 In (2 at 2.62 and 1 at 2.91 Å). Se2 has 5 In (2 at 2.67, 1 at 2.70 and 2 at 3.49 Å). Se3 has 5 In (1 at 2.64, 2 at 2.78 and 2 at 3.21 Å).", "Formation energy: −0.633 eV per atom, from tetragonal In (space group I4/mmm) and trigonal Se (space group P3_121).", "Magnetism: no moments.", "r²SCAN had relaxed the crystal to 28.61 Å³ per atom.", "Band gap (r²SCAN0): 1.69 eV, direct, at Γ. On this structure r²SCAN's gap is 0.69 eV, and direct. r²SCAN0 is meant for wide gaps. In our tests, those that it put under 5 eV were 0.8 eV too wide on average."]}, "run_times": {"this_calculation": ["r²SCAN single point, 2 runs (28 atoms, 12 k-points): 17 s and 45 s (spin-polarised) on 4 vCPUs.", "r²SCAN single point (28 atoms, 64 k-points): 21 s on 16 vCPUs (AMD EPYC).", "r²SCAN relaxation, 2 runs (28 atoms): 96 s (24 k-points, 8 steps) and 97 s (60 k-points, 2 steps) on 4 vCPUs (Intel Xeon).", "r²SCAN0 relaxation (28 atoms, 12 k-points, 8 steps): 3.5 min on 32 vCPUs (AMD EPYC).", "r²SCAN single point with band energies, 2 runs (28 atoms, 32 k-points): 14 s (bands at 4 k-points) and 42 s (bands at 70 k-points) on 16 vCPUs (AMD EPYC).", "r²SCAN0 single point (28 atoms, 10 k-points): 32 s on 32 vCPUs (Intel Xeon).", "r²SCAN0 single point with band energies (28 atoms, 10 k-points, bands at 2 k-points): 60 s on 32 vCPUs (Intel Xeon).", "Together these used 3.3 vCPU-hours."]}}